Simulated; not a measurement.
{"formula": "SrMgCdBr6", "space_group": "P-31c", "property": "band gap", "method": {"name": "HSE06, without phonons or spin–orbit coupling, but for the values that name the coupling", "program": "dft"}, "notes": ["The change that spin–orbit coupling makes to the gap is from HSE06 made self-consistent with it."], "structure": {"cell": {"a": 6.965, "c": 13.101}, "sites": [["Sr", "2b", 0, 0, 0], ["Mg", "2c", "1/3", "2/3", 0.25], ["Cd", "2d", "2/3", "1/3", 0.25], ["Br", "12i", 0.0105, 0.3652, 0.1319]], "relaxed_in": "r²SCAN+rVV10", "starting_structure": "a calculated one from the Alexandria database"}, "values": {"band_gap_eV": 4.69, "gap_type": "direct", "valence_top_at": "Γ", "conduction_bottom_at": "Γ", "least_direct_gap_eV": 4.69, "band_gap_with_spin_orbit_eV": 4.54, "least_direct_gap_with_spin_orbit_eV": 4.54}, "ground_state": {"method": "r²SCAN+rVV10", "program": "dft", "energy_above_hull_meV_per_atom": 38, "band_gap_eV": 4.08, "magnetic_order": "none"}, "notes_on_the_results": {"on_the_method": {"known_error": "In our tests on ten ionic halides to which it gave 4 to 6 eV, HSE06 was 1.1 to 2.6 eV narrower than the measured band gap."}}, "run_times": {"this_property": ["HSE06 single point with band energies (18 atoms, 12 k-points, bands at 5 k-points): 50 s on 16 vCPUs (Intel Xeon).", "r²SCAN+SOC single point with band energies (18 atoms, 12 k-points, with a search for the band edges over many further k-points): 19 s on 16 vCPUs (Intel Xeon).", "HSE06+SOC single point (18 atoms, 12 k-points): 1.8 min on 16 vCPUs (Intel Xeon).", "r²SCAN single point, 2 runs (18 atoms): 23 s (75 k-points) and 56 s (32 k-points) on 4 vCPUs (Intel Xeon).", "r²SCAN single point with band energies, 2 runs (18 atoms, 32 k-points): 12 s (bands at 25 k-points) and 15 s (bands at 27 k-points) on 16 vCPUs (Intel Xeon).", "r²SCAN single point with band energies (18 atoms, 32 k-points, bands at 12 k-points): 27 s on 4 vCPUs (Intel Xeon).", "Together these used 61 vCPU-minutes."]}}